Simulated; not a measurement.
{"formula": "LiMgAuS2", "space_group": "Pccm", "property": "Mössbauer parameters", "of": {"nucleus": "197Au"}, "method": {"name": "r²SCAN", "program": "dft", "known_error": "Those of linear gold(I) were 11 to 38% too small, and those of square-planar gold(III) up to 1.9 mm/s off, most of all where the measured one is near zero."}, "notes": ["Spin–orbit coupling is left out, which can move the gradients at and beside Au. In our tests it moved some heavy elements' by next to nothing, and Bi's in Bi₂Se₃ by over half.", "The line was fitted to shifts from −1.47 to +2.45 mm/s, so one outside that range may be further off.", "The remaining notes are on the crystal's structure and ground state.", "The gap in r²SCAN is typically 20 to 30% too narrow, by our tests.", "With spin–orbit coupling a gap in r²SCAN is usually too narrow, so it needn't be nearer the real one than the gap without."], "structure": {"cell": {"a": 5.155, "b": 6.021, "c": 6.478}, "sites": [["Li", "2e", 0, 0, 0.25], ["Mg", "2h", 0.5, 0.5, 0.25], ["Au", "2d", 0.5, 0, 0], ["S", "4q", 0.2165, 0.2966, 0]], "relaxed_in": "r²SCAN", "starting_structure": "a calculated one from the Alexandria database"}, "values": {"sites": {"Au": {"isomer_shift_mm_per_s": null, "quadrupole_splitting_mm_per_s": -6.55, "Vzz_1e21_V_per_m2": -60.7, "asymmetry": 0.33, "Vzz_axis": "towards a neighbouring S"}}}, "ground_state": {"method": "r²SCAN", "program": "dft", "energy_above_hull_meV_per_atom": 80, "magnetic_order": "none"}, "notes_on_the_results": {"notes": ["The parameters are for atoms at rest. Velocities are for the γ ray of 77.3 keV. The splitting has the sign of eQVzz, for the ground level's tabulated quadrupole moment Q of +547 mb (Stone, IAEA, INDC(NDS)-0833, 2021).", "At Au the isomer shift comes out as +3.25 mm/s.", "By Löwdin's projections in the DFT code, Au's d orbitals hold 9.70 electrons, and dxy + dx²−y² − (dxz + dyz)/2 − dz² is +0.24, with z along the axis of Vzz. These counts move charge from anions to cations, so they compare only between sites with like neighbours, and to about 0.03 electron. A positive imbalance makes Vzz more positive, but uneven p orbitals, which aren't counted, often outweigh it.", "The isomer shift is against a source in Pt, from the density at the nucleus by a straight line that is fitted to the measured shifts of 12 sites. It misses those by nearly a fifth of their range, so the shift isn't given as a value."]}, "run_times": {"this_property": ["r²SCAN single point with electric field gradients (10 atoms, 200 k-points): 22 s on 4 vCPUs (Intel Xeon).", "r²SCAN single point (10 atoms, 200 k-points): 6 s on 4 vCPUs (AMD EPYC).", "Together these used 1.9 vCPU-minutes."]}}